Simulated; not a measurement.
{"subject": "ZnTe with N on 3.12% of the Te sites (5.6×10²⁰ cm⁻³)", "series": ["Dopants on 3.12% of the Te sites of ZnTe (5.6×10²⁰ cm⁻³)", "N on Te in ZnTe"], "host": {"name": "ZnTe", "space_group": "F-43m", "conventional_vectors_ang": {"a": [6.081, 0.0, 0.0], "b": [0.0, 6.081, 0.0], "c": [0.0, 0.0, 6.081]}, "about": "Its lattice was relaxed beforehand in our DFT code, with r²SCAN+rVV10.", "conduction_edge_at": "Γ", "valence_edge_at": "Γ"}, "cell": {"about": "One neutral dopant in a periodic cell with the undoped lattice, so the dopants form an ordered array, all of them substitutional, with no pairs, clusters or compensating defects. It doesn't show whether so much can be dissolved, or how much of it would be active in a real sample. In particular, one neutral dopant can't form a negative DX centre by taking another's electron.", "formula": "Zn32Te31N", "nearest_dopants_apart_ang": 12.2, "vectors_ang": [[12.163, 0.0, 0.0], [0.0, 12.163, 0.0], [0.0, 0.0, 12.163]]}, "structure": {"method": "r²SCAN in VASP 6.6.1 (our patched build), on a k-mesh of 3×3×3, through Γ, with our own optimiser. PBEsol first relaxed 6 starts with no symmetry in a cell of 64 atoms: the dopant on its site, with its neighbours moved out or in, with a bond broken in either of two ways, and shaken. r²SCAN then relaxed the lowest few there, each with the symmetry that it nearly had, and the best once more with no symmetry and a bond stretched. A form with less symmetry is taken only if it's lower by about 0.03 eV. In r²SCAN, a dopant whose valence differs from the replaced atom's began with a moment, and unless one is given lost it, or was lower without it. A hybrid's own relaxation, which wasn't run, might trap a carrier that this leaves free.", "site": "Te site, beside 4 Zn", "point_group": "-43m", "keeps_the_site's_symmetry": true, "dopant's_move_ang": 0.0, "bonds_ang": ["Zn 1.985", "Zn 1.985", "Zn 1.985", "Zn 1.985"], "the_replaced_atom's_bonds_ang": ["Zn 2.633", "Zn 2.633", "Zn 2.633", "Zn 2.633"], "atoms_near_the_dopant_ang": ["N 0.000 0.000 0.000", "Zn -1.146 -1.146 -1.146", "Zn -1.146 1.146 1.146", "Zn 1.146 -1.146 1.146", "Zn 1.146 1.146 -1.146", "Te -0.026 2.944 2.944", "Te 0.026 2.944 -2.944", "Te 0.026 -2.944 2.944", "Te -0.026 -2.944 -2.944", "Te 2.944 -0.026 2.944", "Te 2.944 0.026 -2.944", "Te 2.944 2.944 -0.026", "Te 2.944 -2.944 0.026", "Te -2.944 0.026 2.944", "Te -2.944 -0.026 -2.944", "Te -2.944 2.944 0.026", "Te -2.944 -2.944 -0.026"]}, "lattice_strain": {"method": "r²SCAN in VASP 6.6.1 (our patched build): the doped cell's stress, less the undoped cell's and corrected for the plane waves' cutoff and the forces left on its atoms, over the host's stiffness. This is the strain that would free the cell, to first order, averaged over the dopant's orientations. It includes the free carriers' own effect. The bands below are at the undoped lattice, and the gap's further change is the undoped host's under this strain, in r²SCAN.", "known_error": "Against measured lattices, for 17 dopants in Si, Ge, diamond, GaAs, GaSb and two oxides, the median error in the strain over the dopants' density was 0.25 Å³, or 9%, with every sign right, which passed our check. In those oxides, Nb's in SrTiO₃ was 1% too large, and Sn's in In₂O₃ 37% too small. It has no layered host.", "mean_linear_strain_percent": -0.843, "linear_strain_over_the_dopants'_density_ang3": -15.16, "gap's_further_change_eV": 0.13}, "bands": {"method": "Each method is a self-consistent run in VASP 6.6.1 (our patched build) on the structure above, with a Gaussian smearing of 0.08 eV and no spin–orbit coupling. Our own script unfolds its orbitals by projecting them on the host's Bloch states. A doped cell's band edge is where most of the weight of the host's edge state has gone, so the dopant's own states may lie in the gap beyond it. Where the dopant splits degenerate states, an edge or valley is the mean of those that fold onto one k-point of the cell. Changes are from the same cell with no dopant, and an edge's own shift is against the mean potential at the cores of the host's atoms beyond the dopant's neighbours. A share on an atom is that of the weight within all the atoms' spheres. Carriers count as free where over half of their orbital (or 35%, if that gives a whole number of them) lies on the host's few states nearest the edge, or nearly all on its nearest dozen, and the edge itself holds some. Two filled orbitals that share one such state evenly count as one. The plane waves reach 430 eV, with the PAW files N_GW, Te_GW and Zn_GW. The undoped host's Fermi surface for that many carriers comes from fine k-meshes of its primitive cell, in the same method, at 0 K, and gives the rigid bands' values. The unfolded band's shift and slope at 4 pairs of k-points then give the values with the dopant, and those with the same carriers in a uniform background in its place. Those points lie away from the array's Bragg planes, on HSE06's surface for the nearest of 0.5, 1, 2 or 3 carriers in the cell. An ordered array also slows an orbital just by mixing in the host's states that it folds nearby, as a random alloy wouldn't. So the slope is divided by that which the same mixture of up to 14 of the nearest would have in the rigid bands. The Fermi level and the edges keep the array's repulsion between those states, except among nearly level ones, whose mean is taken. The optical mass is ne²/ε₀ωp², with ωp unscreened, so a measured plasma edge lies lower by about √ε∞. It has no enhancement by phonons. None of these functionals has the carriers' dynamical screening, which narrows a real doped crystal's gap, and only the hybrid has part of their exchange. The absorption edge is the lowest vertical transition that the carriers don't block, whether or not it's allowed, with no excitons or band tails. The band that holds no carriers is taken to shift as its edge does. The array folds host states near the valence edge onto each other, and the dopant's self-consistent potential mixes them. The scattering potential is the root-mean-square matrix element between those that first become nearly level, about 0.21 eV from the edge and 0.52 Å⁻¹ apart, times the cell's volume. Where a second band is nearly level at the same wavevector, the mean includes the element with it too, which may be zero by symmetry. In the Born approximation the rate of scattering between them goes as its square. It isn't a mobility, and says nothing of scattering between other states. It's left out where the dopant mixes them strongly with further levels.", "known_error": "The masses missed our check against measured plasma energies: for 10 pairs of host and dopant, HSE06's median error was 32%, and the meta-GGAs' 19 to 34%. In HSE06, Mo in In₂O₃ got no mass, and counts as a miss. P in Ge was within 1%, Sn in In₂O₃ about 10% too light, C in GaAs 45% too heavy, and Nb in SrTiO₃ 65% too light. Two labs' masses for Al in ZnO themselves differ by a factor of 1.8. The rise of the absorption edge, or of the Fermi level over the valence edge, missed our check: for 10 donors in oxides and GaN, HSE06's was always above the measured one, by a median of 0.24 eV, or 82%, and the meta-GGAs' by 0.23 to 0.29 eV. It had the right order in 39 of the 41 pairs of one lab's samples that differ by over 0.05 eV. The gap's narrowing by carriers missed our check: for Si in β-Ga₂O₃ and Zn in GaAs, HSE06 gave only about 12% of that inferred from measurements, and the meta-GGAs about 5%. In our tests on F in ZnO and Al in Si, a cutoff of 620 eV with finer grids moved the meta-GGAs' change of gap, Fermi level and mass by at most 1%. For Al in 54 atoms of Si, a finer k-mesh moved HSE06's by 3%, 1% and under 1%. The array's shape matters. For 147 dopants in two shapes of cell, scaled to one concentration, r²SCAN's change of gap differed by a median of 0.012 eV (28% of it), and for one in ten by over 0.04 eV, or more than its own size. Between two shapes of cell, for 120 donors and acceptors in r²SCAN, the dopant's effect on the Fermi level differed by a median of 0.006 eV (2% of its depth), and for one in ten by over 0.04 eV (9%). Its effect on the mass differed by under 4% of the mass for nine in ten. ", "r²SCAN, a meta-GGA": {"k_mesh": "5×5×5, through Γ", "spin": "It was run without spin.", "outcome": "Each dopant gives 1 free hole to the host's valence band, or 5.6×10²⁰ cm⁻³.", "undoped_gap_eV": 1.862, "gap_change_eV": -0.448, "conduction_edge": {"shift_eV": -0.458, "weight_kept_percent": 58, "on_the_dopant_percent": 5.0, "split_between": [{"shift_eV": -0.458, "weight_percent": 58}, {"shift_eV": 0.257, "weight_percent": 34}]}, "valence_edge": {"shift_eV": -0.009, "weight_kept_percent": 94, "on_the_dopant_percent": 1.3}, "next_valleys": [{"band": "conduction", "at": "L", "from_the_edge_when_undoped_eV": 0.355, "change_eV": 0.472}], "free_holes": {"with_the_dopant": {"fermi_level_below_the_valence_edge_eV": 0.139, "fermi_level_below_the_conduction_edge_eV": 1.552, "optical_mass_in_electron_masses": 0.54, "unscreened_plasma_energy_eV": 1.19}, "undoped_in_a_uniform_background": {"gap_change_eV": 0.01, "fermi_level_below_the_valence_edge_eV": 0.16, "absorption_edge's_rise_eV": 0.291, "optical_mass_in_electron_masses": 0.515, "unscreened_plasma_energy_eV": 1.22}, "undoped_with_rigid_bands": {"fermi_level_below_the_valence_edge_eV": 0.16, "absorption_edge's_rise_eV": 0.281, "optical_mass_in_electron_masses": 0.513, "unscreened_plasma_energy_eV": 1.22, "states_at_the_fermi_level_per_eV_cm3": 5.3e+21}, "rigid_bands'_change_with_spin_orbit_coupling": {"fermi_level's_depth_eV": 0.132, "optical_mass_percent": 14}}, "band_at_the_fermi_surface": {"slope_over_the_undoped_band's": 0.95, "at_each_pair_of_k_points": [0.95, 0.95, 0.95, 0.95], "with_only_the_seven_nearest_put_down_to_the_array": 0.94, "with_the_array's_own_slowing": 0.9, "weight_kept_percent": 90, "on_the_dopant_percent": 1.0, "mostly_in_its_shell": "p", "on_the_replaced_atom_when_undoped_percent": 2.6}, "scattering_potential_for_holes_eV_ang3": 66.0}, "TASK, a meta-GGA made for band gaps": {"k_mesh": "5×5×5, through Γ", "spin": "It was run without spin.", "outcome": "Each dopant gives 1 free hole to the host's valence band, or 5.6×10²⁰ cm⁻³.", "undoped_gap_eV": 2.639, "gap_change_eV": -0.548, "conduction_edge": {"shift_eV": -0.565, "weight_kept_percent": 51, "on_the_dopant_percent": 5.8, "split_between": [{"shift_eV": -0.565, "weight_percent": 51}, {"shift_eV": 0.182, "weight_percent": 40}]}, "valence_edge": {"shift_eV": -0.016, "weight_kept_percent": 94, "on_the_dopant_percent": 1.4}, "next_valleys": [{"band": "conduction", "at": "L", "from_the_edge_when_undoped_eV": 0.259, "change_eV": 0.571}], "free_holes": {"with_the_dopant": {"fermi_level_below_the_valence_edge_eV": 0.143, "fermi_level_below_the_conduction_edge_eV": 2.234, "absorption_edge's_rise_eV": -0.294, "optical_mass_in_electron_masses": 0.536, "unscreened_plasma_energy_eV": 1.2}, "undoped_in_a_uniform_background": {"gap_change_eV": 0.012, "fermi_level_below_the_valence_edge_eV": 0.164, "absorption_edge's_rise_eV": 0.287, "optical_mass_in_electron_masses": 0.511, "unscreened_plasma_energy_eV": 1.22}, "undoped_with_rigid_bands": {"fermi_level_below_the_valence_edge_eV": 0.164, "absorption_edge's_rise_eV": 0.276, "optical_mass_in_electron_masses": 0.509, "unscreened_plasma_energy_eV": 1.23, "states_at_the_fermi_level_per_eV_cm3": 5.1e+21}}, "band_at_the_fermi_surface": {"slope_over_the_undoped_band's": 0.95, "at_each_pair_of_k_points": [0.94, 0.95, 0.95, 0.95], "with_only_the_seven_nearest_put_down_to_the_array": 0.94, "with_the_array's_own_slowing": 0.9, "weight_kept_percent": 90, "on_the_dopant_percent": 1.0, "mostly_in_its_shell": "p", "on_the_replaced_atom_when_undoped_percent": 2.6}, "scattering_potential_for_holes_eV_ang3": 67.0}, "LAK, a meta-GGA made for gaps and bonding": {"k_mesh": "5×5×5, through Γ", "spin": "It was run without spin.", "outcome": "Each dopant gives 1 free hole to the host's valence band, or 5.6×10²⁰ cm⁻³.", "undoped_gap_eV": 2.136, "gap_change_eV": -0.511, "conduction_edge": {"shift_eV": -0.516, "weight_kept_percent": 51, "on_the_dopant_percent": 5.1, "split_between": [{"shift_eV": -0.516, "weight_percent": 51}, {"shift_eV": 0.19, "weight_percent": 39}]}, "valence_edge": {"shift_eV": -0.005, "weight_kept_percent": 94, "on_the_dopant_percent": 1.4}, "next_valleys": [{"band": "conduction", "at": "L", "from_the_edge_when_undoped_eV": 0.255, "change_eV": 0.536}], "free_holes": {"with_the_dopant": {"fermi_level_below_the_valence_edge_eV": 0.139, "fermi_level_below_the_conduction_edge_eV": 1.765, "optical_mass_in_electron_masses": 0.545, "unscreened_plasma_energy_eV": 1.19}, "undoped_in_a_uniform_background": {"gap_change_eV": 0.003, "fermi_level_below_the_valence_edge_eV": 0.161, "absorption_edge's_rise_eV": 0.283, "optical_mass_in_electron_masses": 0.521, "unscreened_plasma_energy_eV": 1.21}, "undoped_with_rigid_bands": {"fermi_level_below_the_valence_edge_eV": 0.161, "absorption_edge's_rise_eV": 0.281, "optical_mass_in_electron_masses": 0.519, "unscreened_plasma_energy_eV": 1.22, "states_at_the_fermi_level_per_eV_cm3": 5.3e+21}}, "band_at_the_fermi_surface": {"slope_over_the_undoped_band's": 0.95, "at_each_pair_of_k_points": [0.95, 0.95, 0.95, 0.95], "with_only_the_seven_nearest_put_down_to_the_array": 0.94, "with_the_array's_own_slowing": 0.89, "weight_kept_percent": 90, "on_the_dopant_percent": 1.0, "mostly_in_its_shell": "p", "on_the_replaced_atom_when_undoped_percent": 2.6}, "scattering_potential_for_holes_eV_ang3": 67.0}, "no_result": {"HSE06": "It wasn't run in this cell."}}, "run_times": ["PBEsol relaxation of a doped cell in VASP, 6 runs (64 atoms): 467 to 1,241 s each on 16 vCPUs (AMD EPYC, Intel Xeon).", "r²SCAN relaxation of a doped cell in VASP, 2 runs (64 atoms): 1,653 to 4,188 s each on 32 vCPUs (AMD EPYC).", "r²SCAN bands of the doped cell in VASP (64 atoms): 1,625 s on 32 vCPUs (Intel Xeon).", "r²SCAN stress of the doped cell in VASP (64 atoms): 1,384 s on 32 vCPUs (AMD EPYC).", "r²SCAN stress of the undoped cell in VASP (64 atoms): 1,825 s on 32 vCPUs (Intel Xeon).", "r²SCAN bands of the undoped cell in VASP (64 atoms): 1,326 s on 32 vCPUs (AMD EPYC).", "r²SCAN bands of the undoped cell with carriers in a uniform background in VASP (64 atoms): 1,155 s on 32 vCPUs (AMD EPYC).", "TASK bands of the doped cell in VASP (64 atoms): 1,532 s on 32 vCPUs (AMD EPYC).", "TASK bands of the undoped cell in VASP (64 atoms): 1,248 s on 32 vCPUs (AMD EPYC).", "TASK bands of the undoped cell with carriers in a uniform background in VASP (64 atoms): 1,363 s on 32 vCPUs (AMD EPYC).", "LAK bands of the doped cell in VASP (64 atoms): 1,559 s on 32 vCPUs (AMD EPYC).", "LAK bands of the undoped cell in VASP (64 atoms): 1,181 s on 32 vCPUs (AMD EPYC).", "LAK bands of the undoped cell with carriers in a uniform background in VASP (64 atoms): 1,666 s on 32 vCPUs (AMD EPYC)."]}